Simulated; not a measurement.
{"formula": "Y2Au3InAl4", "space_group": "P-4m2", "property": "plasma frequency and Fermi velocity", "method": {"name": "r²SCAN", "program": "The DFT code and BoltzTraP2 26.3.1", "known_error": "In our tests on 28 metals, its plasma frequencies missed the measured ones by 13% in the median and were mostly too high, most of all in the magnets Fe and FeSn, at 1.7 and 2.6 times the measured."}, "notes": ["BoltzTraP2 interpolated the bands from 252 irreducible k-points. The sums over the Fermi surface are at 300 K, without spin–orbit coupling. The plasma frequency is Drude's, unscreened. All electrons are taken to have one mean free path λ, which isn't calculated. Correlations that make electrons heavier are left out."], "values": {"plasma_frequency_eV": 4.98, "rms_fermi_velocity_1e5_m_per_s": 7.84, "resistivity_times_mean_free_path_1e-16_ohm_m2": 16.3, "lowest_plasma_frequency_eV": 3.61, "highest_plasma_frequency_eV": 5.54, "resistivity_times_mean_free_path_along_best_axis_1e-16_ohm_m2": 13.3, "resistivity_times_mean_free_path_along_worst_axis_1e-16_ohm_m2": 29.7}, "structure": {"cell": {"a": 4.27, "c": 10.965}, "sites": [["Y", "2g", 0, 0.5, 0.2573], ["Au", "1a", 0, 0, 0], ["Au", "2g", 0, 0.5, 0.6299], ["In", "1b", 0.5, 0.5, 0], ["Al", "1c", 0.5, 0.5, 0.5], ["Al", "1d", 0, 0, 0.5], ["Al", "2g", 0, 0.5, 0.8514]], "relaxed_in": "r²SCAN", "starting_structure": "a calculated one from the Alexandria database"}, "ground_state": {"method": "r²SCAN", "program": "dft", "energy_above_hull_meV_per_atom": 21, "magnetic_order": "none"}, "notes_on_the_results": {"notes": ["The plasma frequency is 5.54 eV in the ab plane and 3.61 along c, with a root mean square of 4.98. On their own k-mesh, these sums have 0.31 states per eV and atom at the Fermi level.", "The resistivity times λ is 13.3 × 10⁻¹⁶ Ω m² in the ab plane and 29.7 along c, with a harmonic mean of 16.3."]}, "run_times": {"this_property": ["r²SCAN single point with band energies (10 atoms, 256 k-points, bands at 50 k-points): 18 s on 4 vCPUs (AMD EPYC).", "r²SCAN single point with band energies, 4 runs (10 atoms, 256 k-points): from 12 s (bands at 105 k-points) to 18 s (bands at 320 k-points) on 16 vCPUs (AMD EPYC), summing to 59 s.", "BoltzTraP2, band interpolation and Boltzmann transport, 3 runs (10 atoms): from 5 s (6 bands, 50 irreducible k-points) to 8 s (6 bands, 252 irreducible k-points) on 4 vCPUs (AMD EPYC), summing to 19 s.", "Together these used 18 vCPU-minutes."]}}